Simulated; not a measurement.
{"formula": "BiSF", "space_group": "P3m1", "property": "electric field gradients and quadrupole couplings", "method": {"name": "r²SCAN+rVV10", "program": "dft", "known_error": "In our tests on 74 crystals, 83 quadrupole couplings of various elements lay typically 10% from the measured ones, and within 25% four times in five, though small ones can be far off."}, "notes": ["The gradients are for atoms at rest. Vzz is the tensor's principal value of largest size. A coupling is the size of eQVzz/h, for the isotope's tabulated quadrupole moment Q (Stone, IAEA, INDC(NDS)-0833, 2021, and for Bi arXiv:2503.19488). The gradients are calculated with harder PAW data than usual, which can change the gradients at elements other than Bi by about a tenth.", "Spin–orbit coupling is left out, which can move the gradients at and beside Bi. In our tests it moved some heavy elements' by next to nothing, and Bi's in Bi₂Se₃ by over half.", "The remaining notes are on the crystal's structure and ground state.", "Without spin–orbit coupling, the gap in r²SCAN+rVV10 of a compound of Pb, Bi or Po can be far wider than the real one, as it is in PbTe and Bi₂Te₃.", "With spin–orbit coupling a gap in r²SCAN+rVV10 is usually too narrow, so it needn't be nearer the real one than the gap without."], "caution": "The crystal's structure or ground state is in some doubt; see the notes after the results.", "structure": {"cell": {"a": 4.012, "c": 4.305}, "sites": [["Bi", "1a", 0, 0, 0], ["S", "1b", "1/3", "2/3", 0.3455], ["F", "1c", "2/3", "1/3", 0.8399]], "relaxed_in": "r²SCAN+rVV10", "starting_structure": "a calculated one from the Alexandria database"}, "values": {"sites": {"Bi": {"Vzz_1e21_V_per_m2": -16.6, "asymmetry": 0.0, "Vzz_axis": "along c", "isotope": "209Bi", "quadrupole_coupling_size_MHz": 169, "highest_NQR_line_MHz": 28.2}, "S": {"Vzz_1e21_V_per_m2": -4.48, "asymmetry": 0.0, "isotope": "33S", "quadrupole_coupling_size_MHz": 7.52, "highest_NQR_line_MHz": 3.76}, "F": {"Vzz_1e21_V_per_m2": -4.58, "asymmetry": 0.0}}}, "ground_state": {"method": "r²SCAN+rVV10", "program": "dft", "energy_above_hull_meV_per_atom": 73, "magnetic_order": "none"}, "notes_on_the_results": {"notes": ["By Löwdin's projections, Bi's p orbital along the axis of Vzz holds 0.69 electrons, and the two across it 0.59 each on average. These counts move charge from anions to cations, so they compare only between sites with like neighbours, and to about 0.03 electron. In our tests an imbalance of under 0.2 electron followed the gradient poorly.", "The remaining notes are on the crystal's structure and ground state.", "The crystal's relaxation moved far from the starting structure."]}, "run_times": {"this_property": ["r²SCAN+rVV10 single point with electric field gradients (3 atoms, 9×9×9 k-mesh, 800 eV cutoff): 11 s on 4 vCPUs (AMD EPYC).", "r²SCAN+rVV10 single point (3 atoms, 9×9×9 k-mesh): 12 s on 4 vCPUs (Intel Xeon).", "Together these used 92 vCPU-seconds."]}}